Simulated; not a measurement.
{"property": "binding of a point defect to a dislocation", "host": "SiC", "host_structure": "zinc-blende", "dislocation": "perfect screw dislocation", "burgers_vector": "1/2⟨110⟩, 3.08 Å long", "line": "⟨110⟩", "form": "glide set, reconstructed with a double period, which in r²SCAN lies 0.05 eV/Å above the lowest form found", "defect": "Al in place of Si", "series": ["Substitutes for Si, and its vacancy, at the perfect screw dislocation (glide set) in 3C-SiC, by defect", "Al in place of Si at the dislocations of 3C-SiC, by dislocation"], "definition": "The defect's energy in the perfect crystal less that at its best place found at the core, each over the same cell without it, so that a positive value means attraction. The defect is defined by the atoms added and removed, and may take any shape. The main value has the Fermi level at the middle of each method's own gap, and on each side the charge that HSE06 makes stable there, among those found. The cores' own bands keep their filling.", "cell": "A periodic cell of 576 atoms, 12.3 Å long along the line, has two straight dislocations of opposite sign. Each lies 15 Å from the nearest other, and the cell was strained to cancel its mean stress, except along the line. They were begun undissociated, and the cell is too small for widely split partials. One dislocation takes the defect.", "method": "Plane-wave PAW DFT in our DFT code, at 0 K, with no vibrations or spin–orbit coupling. Every run has a cutoff of 330 eV (the middle of its fade, and below the program's default for many elements) and Gaussian smearing of 0.01 eV. r²SCAN relaxed the structures, at its own lattice. The values in HSE06 and a dielectric-dependent r²SCAN hybrid (15.3% exact exchange, which is 1/ε∞ in r²SCAN) are single points on those. Each supercell's energy follows our DFT code's search for lower electronic states, magnetic ones included. The reference is a perfect supercell of 576 atoms with the same length along the line. Forces are under 0.02 eV/Å, at the k-point (¼, ¼, ¼). Charged cells have Kumagai and Oba's correction, with r²SCAN's static permittivity (a mean of 9.8), and the two cells are aligned by the potential at the atoms farthest from the cores. A charge counts only where our own test finds its carriers bound to the defect, and not spread through the cell or along a core. A carrier that only a hybrid's own relaxation would trap is missed.", "search": "At the core the learned potential PET-MAD made 62 relaxations, from unlike sites and from random leaps. At each charge of the main search another learned potential relaxed 40 starts. DFT relaxed 27 structures: the lowest of those and some sites picked for their strain or bonding, and at other charges its own lowest and some with a bond opened. The perfect crystal was searched likewise, with 3 in DFT.", "known_errors": "This kind of calculation missed its small check against measurements. In Si, r²SCAN binds neutral O 44% and neutral B 90% more strongly than measured, and neutral Au 53% more weakly, though measurements average over sites. A weaker check of sites, mostly against images of nitride alloys, passed with 9 of 10: in eight cases in GaN, AlN and diamond (four from one experiment) r²SCAN puts the solute on the observed side of the core, as its size alone would, and in GaN it picks the dislocation that gathers more Al, but not the one that gathers more Mg. Binding energies in other hosts, and the charge levels, are unchecked. In 15 repeats, a cell with 1.8 times the atoms changed r²SCAN's binding by 0.025 eV (3%) on average, and by up to 0.08 eV (20%) for a charged dopant in GaAs. In 5, a longer line changed it by 0.016 eV (1%) on average. In 29 random cases, two searches from different seeds, one twice as wide and neither with exchanges of atoms, gave main values within 0.05 eV in 25. For a vacancy and an interstitial in SiC they differed by 0.6 and 0.7 eV (19 and 66%). In 6 cases the energy at some charge differed by over 0.1 eV, so the other charges and the levels are less sure. On 67 bindings in 14 semiconductors, r²SCAN in VASP differed by 0.024 eV (2%) on average, and at most by 0.18 eV (43%), for Cu in InP. That leaves out five in which VASP ended in another spin state, and those in which it gave no value. In 58 tests of r²SCAN, PBEsol and RPBE on small cells, these settings gave forces within 0.5% of those at 600 eV with the default cores.", "charge": {"at_the_core": -1, "in_the_perfect_crystal": -1}, "binding_energy_eV": {"r²SCAN": 0.55, "HSE06": 0.56, "dielectric-dependent r²SCAN hybrid": 0.56}, "agreement": "All find attraction. They span 0.01 eV, or 2% of their mean size.", "by_charge": {"+3": {"r²SCAN at the core": "3 C at 1.88–1.91 Å, 0.0 μB, but not stable while the clean core is neutral, so the core itself may hold these carriers", "r²SCAN in the perfect crystal": "not calculated"}, "+2": {"r²SCAN at the core": "leaves holes in a band", "r²SCAN in the perfect crystal": "not calculated"}, "+1": {"r²SCAN at the core": "3 C at 1.87–1.90 Å, 0.0 μB", "r²SCAN in the perfect crystal": "leaves holes in a band"}, "0": {"r²SCAN at the core": "4 C at 1.94–2.33 Å, 1.0 μB", "r²SCAN in the perfect crystal": "leaves holes in a band"}, "−1": {"r²SCAN at the core": "4 C at 1.98–2.09 Å, 0.0 μB", "r²SCAN in the perfect crystal": "4 C at 1.97–1.98 Å, 0.0 μB", "binding_eV": {"r²SCAN": 0.55, "HSE06": 0.56}}}, "charge_levels": {"about": "Transitions between the charges that count, in eV above the perfect crystal's valence edge, so with no shallow, hydrogen-like ones. HSE06 has only the charges that r²SCAN makes stable in or near its gap, at the core or in the crystal. The core's are given only within the window in which the clean core stays neutral, as judged by the clean array's bands and by opening a bond to trap two carriers.", "r²SCAN": {"crystal's_gap": 1.72, "in_the_perfect_crystal": "none found", "window": [0.28, 1.72], "at_the_core": {"+1/0": 0.42, "0/−1": 0.62}, "binding_eV_with_the_Fermi_level_at_the_window's_ends": [1.03, 0.55]}, "HSE06": {"crystal's_gap": 2.23, "in_the_perfect_crystal": "none found", "window": [0.49, 2.23], "at_the_core": {"+1/−1": 0.95}, "binding_eV_with_the_Fermi_level_at_the_window's_ends": [1.48, 0.56]}}, "by_place": {"about": "r²SCAN's binding at each unlike place that it relaxed, with the charge −1 there and in the perfect crystal.", "columns": ["x from the core's middle (Å)", "y", "the clean site's volume (% over the crystal's)", "nearest atoms", "binding (eV)"], "rows": [[2.1, 0.4, 9.0, "4 C at 1.98–2.09 Å", 0.55], [0.4, -2.1, 9.2, "4 C at 1.99–2.09 Å", 0.54], [-2.4, -2.0, 3.8, "4 C at 1.93–2.11 Å", 0.36], [1.0, 2.9, 2.7, "4 C at 1.92–2.11 Å", 0.3], [-3.4, 0.5, -2.3, "4 C at 1.94–2.03 Å", 0.1], [7.5, -7.1, 0.3, "4 C at 1.98 Å", 0.0, "between the dislocations"], [-0.8, 0.6, 18.1, "3 C at 1.92–1.98 Å", -0.16], [-0.7, 0.6, 18.1, "4 C at 1.90–2.34 Å", -0.68]]}, "structures_in_r²SCAN": {"about": "Of the main states. Atoms are given in Å from the guest, with z along the line, and at the core y normal to {111}. The crystal's nearest neighbours are 1.89 Å apart. A Löwdin charge depends on its basis, and suits only a comparison of the two places.", "clean_core": {"period_ang": 6.16, "in_6.16_ang_of_line": {"rings_of_3_4_5_or_7_atoms": {"5": 4, "7": 8}, "atoms_without_their_four_usual_neighbours": {"C bonded to 1 C and 3 Si": 2, "Si bonded to 3 C and 1 Si": 2}}, "shortest_and_longest_bonds_ang": {"Si–C": [1.82, 2.04], "C–C": [1.68, 1.68], "Si–Si": [2.52, 2.52]}, "least_and_greatest_bond_angle_deg": [89, 128]}, "at_the_core": {"ang_from_the_core's_middle": 2.1, "clean_site's_Voronoi_volume_percent_over_the_crystal's": 9.0, "clean_site's_neighbours": {"C": 4}, "electron's_potential_energy_at_the_clean_site_over_the_far_atoms'_eV": -0.34, "nearest_atoms": "4 C at 1.98–2.09 Å", "ang_off_its_site": 0.03, "host_atoms_that_moved_over_0.3_bonds": 0, "Lowdin_charge_e": 0.81, "moment_added_to_the_cell_muB": 0.0, "charge_correction_eV": 0.09, "atoms": ["Al 0.00 0.00 0.00", "C 0.90 -0.63 1.65", "C 1.07 -0.70 -1.56", "C -0.11 1.96 0.61", "C -1.68 -0.74 -0.99", "Si -1.03 2.55 -0.82", "Si -2.89 0.16 0.04", "Si 0.07 -0.01 -2.91", "Si 0.97 -2.47 1.34", "Si 2.72 0.01 -1.41", "Si 1.66 2.54 0.47", "Si -1.71 -2.53 -0.59", "C -0.08 1.88 -2.50", "Si 2.65 0.02 1.68", "C -1.62 -0.73 -2.63", "Si 1.01 -2.53 -1.76", "Si 0.09 0.01 3.25", "C -0.83 -3.05 1.09"]}, "in_the_perfect_crystal": {"nearest_atoms": "4 C at 1.97–1.98 Å", "ang_off_its_site": 0.0, "host_atoms_that_moved_over_0.3_bonds": 0, "Lowdin_charge_e": 0.82, "moment_added_to_the_cell_muB": 0.0, "charge_correction_eV": 0.1, "atoms": ["Al 0.00 0.00 0.00", "C 0.93 -0.66 1.61", "C 0.93 -0.66 -1.61", "C 0.00 1.98 0.00", "C -1.86 -0.66 0.00", "Si 0.01 -0.01 3.08", "Si 0.01 -0.01 -3.08", "Si -1.79 -2.50 0.00", "Si 1.76 2.52 0.00", "Si -0.88 2.52 1.53", "Si -2.67 -0.01 1.53", "Si 0.90 -2.50 -1.55", "Si 2.66 -0.01 -1.55", "Si -2.67 -0.01 -1.53", "Si 0.90 -2.50 1.55", "Si -0.88 2.52 -1.53", "Si 2.66 -0.01 1.55"]}}, "run_times": ["r²SCAN relaxation of the host alone in the dipole's cell, with a search for lower electronic states, in our DFT code (576 atoms): 334 s on 16 vCPUs (AMD EPYC).", "a search of a defect's sites and shapes, with the learned potential PET-MAD, 2 runs (576 atoms): 168 to 503 s each on 16 vCPUs (AMD EPYC, Intel Xeon).", "r²SCAN relaxation of the defect in the dipole's cell, with a search for lower electronic states, in our DFT code, 27 runs (576 atoms): 18 to 47 s each on one H100.", "relaxations with a learned potential, and not DFT, 8 runs (576 atoms): 5 to 11 s each on one shared H100.", "r²SCAN relaxation of the host after the guest has left, in the dipole's cell, with a search for lower electronic states, in our DFT code (576 atoms): 20 s on one H100.", "HSE06 single point of the defect in the dipole's cell, with a search for lower electronic states, in our DFT code, 4 runs (576 atoms): 29 to 32 s each on one H100.", "HSE06 single point of the host alone in the dipole's cell, with a search for lower electronic states, in our DFT code (576 atoms): 31 s on one H100.", "r²SCAN relaxation of carriers that the clean core traps, in the dipole's cell, with a search for lower electronic states, in our DFT code, 4 runs (576 atoms): 308 to 1,838 s each on 16 vCPUs (AMD EPYC).", "HSE06 single point of carriers that the clean core traps, in the dipole's cell, with a search for lower electronic states, in our DFT code (576 atoms): 28 s on one H200.", "HSE06 single point of carriers that the clean core traps, in the dipole's cell, with a search for lower electronic states, in our DFT code (576 atoms): 31 s on one H100.", "dielectric-dependent r²SCAN hybrid single point of the defect in the dipole's cell, with a search for lower electronic states, in our DFT code (576 atoms): 40 s on one H100.", "dielectric-dependent r²SCAN hybrid single point of the host alone in the dipole's cell, with a search for lower electronic states, in our DFT code (576 atoms): 40 s on one H200.", "r²SCAN relaxation of the host alone in the perfect supercell, with a search for lower electronic states, in our DFT code (576 atoms): 245 s on 16 vCPUs (AMD EPYC).", "r²SCAN relaxation of the defect in the perfect supercell, with a search for lower electronic states, in our DFT code, 3 runs (576 atoms): 292 to 1,151 s each on 16 vCPUs (AMD EPYC).", "HSE06 single point of the defect in the perfect supercell, with a search for lower electronic states, in our DFT code (576 atoms): 38 s on one H200.", "HSE06 single point of the host alone in the perfect supercell, with a search for lower electronic states, in our DFT code (576 atoms): 29 s on one H200.", "dielectric-dependent r²SCAN hybrid single point of the defect in the perfect supercell, with a search for lower electronic states, in our DFT code (576 atoms): 40 s on one H100.", "dielectric-dependent r²SCAN hybrid single point of the host alone in the perfect supercell, with a search for lower electronic states, in our DFT code (576 atoms): 36 s on one H200."]}